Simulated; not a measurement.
{"formula": "Zr2ZnIn3", "space_group": "Cmmm", "property": "optical response and colour of a metal", "method": {"name": "r²SCAN", "program": "dft", "known_error": "In our tests on 21 metals, its reflectance near 633 nm missed the measured one by 4 percentage points in the median, but by 19 to 28 in copper, TiN and AuAl₂, and in an earlier test by 38 in VN."}, "notes": ["The spectrum is that of independent particles, without local fields or spin–orbit coupling. The free electrons' damping isn't calculated, but taken as 0.1 eV. The transitions between bands are smeared by 0.1 eV, and their lifetimes, which would smooth peaks and dips, are left out.", "A reflectance is a flat surface's at normal incidence, and the colour is that of its mirror reflection in daylight. They and ε are means over polarisations. The film is free-standing and has that mean ε, and the sunlight is AM1.5G. The sphere is far smaller than the wavelength, and a value for a range is a mean over photon energy.", "The lowest plasmon is taken as the first energy at which ε₁ rises through zero with an ε₂ under 2, or under 5 if that zero is sharp. The strongest peak of energy loss can lie far higher. Over 8 eV ε₁ often grazes zero, so the plasmon can be many eV wide, and another zero could have counted. Its energy hasn't been tested against measurement."], "values": {"unscreened_plasma_energy_of_free_electrons_eV": 4.25, "least_unscreened_plasma_energy_over_polarisations_eV": 3.57, "polarisation_of_plasmon_and_onset": "along a", "lowest_plasmon_eV": 13.58, "interband_onset_eV": null, "reflectance_percent": {"450 nm": 51, "550 nm": 51, "633 nm": 50, "650 nm": 50}, "permittivity_at_633_nm": {"ε1": 6.7, "ε2": 21}, "interband_ε2": {"0.5 eV": 30, "0.75 eV": 22, "1 eV": 22, "1.25 eV": 23, "1.5 eV": 23, "2 eV": 20, "3 eV": 18, "5 eV": 11}, "colour_CIELAB": {"L*": 76, "a*": -1, "b*": -1, "C*": 1}, "sunlight_absorbed_by_an_opaque_piece_percent": 46, "daylight_through_a_10_nm_film_percent": 21, "width_of_hyperbolic_range_eV": 0.0, "absorption_of_a_small_sphere_in_water_um2_per_um3": {"400 to 700 nm": 12, "700 to 1350 nm": 5.5}, "mean_interband_ε2_from_800_to_2500_nm": 23}, "structure": {"cell": {"a": 4.272, "b": 13.399, "c": 4.367}, "sites": [["Zr", "4i", 0, 0.3438, 0], ["Zn", "2c", 0.5, 0, 0.5], ["In", "2a", 0, 0, 0], ["In", "4j", 0, 0.1701, 0.5]], "relaxed_in": "r²SCAN", "starting_structure": "a calculated one from the Alexandria database"}, "ground_state": {"method": "r²SCAN", "program": "dft", "energy_above_hull_meV_per_atom": 3, "magnetic_order": "none"}, "notes_on_the_results": {"notes": ["The free electrons' plasma energy is 4.25 eV (4.8 along a, 4.2 along b and 3.6 along c). The plasmon is given for light polarised along a, where the crystal conducts best. That polarisation's ε₁ first rises through zero at 0.99 eV, but with an ε₂ of 25 that is too damped to count as a plasmon. The lowest zero that is sharp, or has little loss, is the plasmon at 13.58 eV.", "For light polarised along a, the ε₂ of the transitions between bands is already over 1 at 0.3 eV, the lowest energy that is looked at, so no onset is given. A clear window, in which it stays under 1 just above the plasmon, is looked for only where the plasmon lies under 5 eV.", "At 633 nm, depending on the polarisation, it reflects 49% along a, 53% along b and 48% along c, a contrast of 5 points.", "The absorption of a small sphere of it in water has no strong, clear peak between 0.5 and 5 eV, but rises to 47 μm² per μm³ by 5 eV. The sphere's plasmon needs ε₁ near −3.5 and a small ε₂.", "From 0.62 eV to 1.04 eV, ε₁ is negative for one polarisation and positive for another, and that is the widest of several such stretches. But to count as hyperbolic it has to be larger in size than ε₂ in both, and no such range is 0.05 eV wide. Within that stretch it comes nearest at 0.84 eV, where ε is −5.0 + 23i along a, −14 + 23i along b and 12 + 30i along c."]}, "run_times": {"this_property": ["r²SCAN single point with independent-particle optics (6 atoms, 480 k-points, 240-point k-mesh for the optics, 86 bands, k·p interpolation between the k-points): 51 s on 4 vCPUs (AMD EPYC)."]}}